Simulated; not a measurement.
{"material": "amorphous Hf₀.₉Mg₀.₁O₁.₆₃N₀.₁₈ on 4H-SiC", "family": "amorphous insulators on GaN and silicon carbide", "design": {"channel": "4H-SiC", "host": "Hf", "guest": "Mg", "share": 0.1, "nitrogen": 0.1}, "what": "one periodic stack of amorphous Hf₀.₉Mg₀.₁O₁.₆₃N₀.₁₈ and 4H-SiC(0001), with two interfaces", "formula": "Hf31Mg3C120H24N8O65Si120", "method": "Quenched from the melt with the learned potential PET-MAD, and partly relaxed in r²SCAN with the channel's inner planes held. The barriers use this stack's line-up, HSE06 edges for the channel, and dielectric-dependent PBE0 edges for the vibrating glass. The channel is two mirrored halves, whose backs are capped with hydrogen and face each other across a gap.", "check_against_measurements": {"summary": "Barriers for holes were compared with 18 photoemission values from three groups, mostly of simple oxides on GaN. A change of insulator within one group's values was 0.63 eV off, against 1.03 eV for predicting no change, but among the metal oxides alone it was hardly better than predicting no change. Barriers for electrons failed the same check (1.6 eV off, no better than no change), and oxynitrides, the interface's own dipole and the other properties are unchecked.", "properties": {"barrier for holes": {"bar": "missed, with an error in a change of 0.63 eV, where 0.5 was allowed and predicting no change gives 1.03", "least_change_taken_as_resolved": "0.65 eV"}}, "failed": {"barrier for electrons": "an error in a change of 1.63 eV, against a bar of 0.50 and 1.60 for predicting no change"}}, "known_limit": "Against 12 measured cases on GaN and SiC, ten of this method's conduction edges were within about 0.8 eV, as often high as low. MgO's was about 3 eV too low, and that of an oxide of Al and Ti 1.5 eV too high. So a change in the barrier for electrons between insulators was no better than predicting none.", "caveats": ["By our own rule, a cell is partly crystallised if its cations' strongest Bragg peak is over half a perfect crystal's. Glassy ones have 0.15 to 0.4 of it, and some lie between.", "The hybrid's gaps of these glasses can miss those of real films by about 2 eV either way. Silica's is 9.9 eV against a measured 8.9 (Afanas'ev and Stesmans, 2000), and MgO's barriers on GaN are 2.3 eV for holes and 0.1 for electrons, against a measured 1.2 and 2.8 (Supardan and colleagues, 2019)."], "against_photoemission": "This very pair wasn't compared. In the check's HfO₂ on 4H-SiC, the insulator's conduction edge over the channel's valence edge is 0.23 eV above one group's measured value, and the barrier for holes is 0.57 eV above one group's measured value. Nitrogen moves the valence edge, and this design may miss by another amount.", "quench_ps": 13.8, "partly_crystallised": false, "strongest_bragg_peak_of_the_cations": 0.439, "barriers_ev": {"electrons": 0.523, "holes": 1.793}, "r2scan_gap_at_one_k_point_ev": 2.72, "largest_force_left_ev_angstrom": 0.082, "structure_from_learned_potential": {"lattice_angstrom": [[9.228, 5.328, 0.0], [-9.228, 5.328, 0.0], [0.0, 0.0, 43.678]], "sites_fractional": [["Si", 0.0023, 0.5003, 0.6257], ["Si", 0.1661, 0.8322, 0.6283], ["Si", 0.9981, 0.9992, 0.6269], ["Si", 0.1715, 0.3362, 0.6278], ["Si", 0.3359, 0.6673, 0.628], ["Si", 0.341, 0.1678, 0.6287], ["Si", 0.5052, 0.5026, 0.6285], ["Si", 0.6656, 0.8366, 0.6287], ["Si", 0.5037, 0.0032, 0.6257], ["Si", 0.6726, 0.3371, 0.6276], ["Si", 0.837, 0.6674, 0.6262], ["Si", 0.8402, 0.1715, 0.6278], ["C", 0.1704, 0.6682, 0.6134], ["C", 0.3344, 0.9995, 0.6133], ["C", 0.1699, 0.1671, 0.6144], ["C", 0.3376, 0.502, 0.6139], ["C", 0.5003, 0.834, 0.6131], ["C", 0.5045, 0.3359, 0.6137], ["C", 0.6692, 0.6703, 0.6139], ["C", 0.8327, 0.0011, 0.6135], ["C", 0.6715, 0.1703, 0.6132], ["C", 0.8355, 0.501, 0.612], ["C", 0.0019, 0.8349, 0.6128], ["C", 0.0054, 0.3346, 0.6124], ["Si", 0.1677, 0.6672, 0.5699], ["Si", 0.3329, 0.9997, 0.57], ["Si", 0.1673, 0.1669, 0.5704], ["Si", 0.3339, 0.5003, 0.5702], ["Si", 0.4998, 0.8331, 0.5698], ["Si", 0.5007, 0.3338, 0.5702], ["Si", 0.6668, 0.6673, 0.5702], ["Si", 0.8329, 0.9999, 0.57], ["Si", 0.6677, 0.1676, 0.5698], ["Si", 0.8331, 0.4998, 0.5693], ["Si", 0.0004, 0.8337, 0.5697], ["Si", 0.001, 0.3332, 0.5696], ["C", 0.1667, 0.5, 0.5555], ["C", 0.3333, 0.8333, 0.5555], ["C", 0.1667, 1.0, 0.5555], ["C", 0.3333, 0.3333, 0.5555], ["C", 0.5, 0.6667, 0.5555], ["C", 0.5, 0.1667, 0.5555], ["C", 0.6667, 0.5, 0.5555], ["C", 0.8333, 0.8333, 0.5555], ["C", 0.6667, 1.0, 0.5555], ["C", 0.8333, 0.3333, 0.5555], ["C", 0.0, 0.6667, 0.5555], ["C", 0.0, 0.1667, 0.5555], ["Si", 0.1667, 0.5, 0.5121], ["Si", 0.3333, 0.8333, 0.5121], ["Si", 0.1667, 1.0, 0.5121], ["Si", 0.3333, 0.3333, 0.5121], ["Si", 0.5, 0.6667, 0.5121], ["Si", 0.5, 0.1667, 0.5121], ["Si", 0.6667, 0.5, 0.5121], ["Si", 0.8333, 0.8333, 0.5121], ["Si", 0.6667, 1.0, 0.5121], ["Si", 0.8333, 0.3333, 0.5121], ["Si", 0.0, 0.6667, 0.5121], ["Si", 0.0, 0.1667, 0.5121], ["C", 0.1667, 0.6667, 0.4977], ["C", 0.3333, 0.0, 0.4977], ["C", 0.1667, 0.1667, 0.4977], ["C", 0.3333, 0.5, 0.4977], ["C", 0.5, 0.8333, 0.4977], ["C", 0.5, 0.3333, 0.4977], ["C", 0.6667, 0.6667, 0.4977], ["C", 0.8333, 0.0, 0.4977], ["C", 0.6667, 0.1667, 0.4977], ["C", 0.8333, 0.5, 0.4977], ["C", 0.0, 0.8333, 0.4977], ["C", 0.0, 0.3333, 0.4977], ["Si", 0.1667, 0.6667, 0.4545], ["Si", 0.3333, 0.0, 0.4545], ["Si", 0.1667, 0.1667, 0.4545], ["Si", 0.3333, 0.5, 0.4545], ["Si", 0.5, 0.8333, 0.4545], ["Si", 0.5, 0.3333, 0.4545], ["Si", 0.6667, 0.6667, 0.4545], ["Si", 0.8333, 0.0, 0.4545], ["Si", 0.6667, 0.1667, 0.4545], ["Si", 0.8333, 0.5, 0.4545], ["Si", 0.0, 0.8333, 0.4545], ["Si", 0.0, 0.3333, 0.4545], ["C", 1.0, 0.5, 0.4402], ["C", 0.1667, 0.8333, 0.4402], ["C", 0.0, 0.0, 0.4402], ["C", 0.1667, 0.3333, 0.4402], ["C", 0.3333, 0.6667, 0.4402], ["C", 0.3333, 0.1667, 0.4402], ["C", 0.5, 0.5, 0.4402], ["C", 0.6667, 0.8333, 0.4402], ["C", 0.5, 1.0, 0.4402], ["C", 0.6667, 0.3333, 0.4402], ["C", 0.8333, 0.6667, 0.4402], ["C", 0.8333, 0.1667, 0.4402], ["Si", 1.0, 0.5, 0.3968], ["Si", 0.1667, 0.8333, 0.3968], ["Si", 0.0, 0.0, 0.3968], ["Si", 0.1667, 0.3333, 0.3968], ["Si", 0.3333, 0.6667, 0.3968], ["Si", 0.3333, 0.1667, 0.3968], ["Si", 0.5, 0.5, 0.3968], ["Si", 0.6667, 0.8333, 0.3968], ["Si", 0.5, 1.0, 0.3968], ["Si", 0.6667, 0.3333, 0.3968], ["Si", 0.8333, 0.6667, 0.3968], ["Si", 0.8333, 0.1667, 0.3968], ["C", 0.1667, 0.6667, 0.3824], ["C", 0.3333, 0.0, 0.3824], ["C", 0.1667, 0.1667, 0.3824], ["C", 0.3333, 0.5, 0.3824], ["C", 0.5, 0.8333, 0.3824], ["C", 0.5, 0.3333, 0.3824], ["C", 0.6667, 0.6667, 0.3824], ["C", 0.8333, 0.0, 0.3824], ["C", 0.6667, 0.1667, 0.3824], ["C", 0.8333, 0.5, 0.3824], ["C", 0.0, 0.8333, 0.3824], ["C", 0.0, 0.3333, 0.3824], ["H", 0.1667, 0.6667, 0.3579], ["H", 0.3333, 0.0, 0.3579], ["H", 0.1667, 0.1667, 0.3579], ["H", 0.3333, 0.5, 0.3579], ["H", 0.5, 0.8333, 0.3579], ["H", 0.5, 0.3333, 0.3579], ["H", 0.6667, 0.6667, 0.3579], ["H", 0.8333, 0.0, 0.3579], ["H", 0.6667, 0.1667, 0.3579], ["H", 0.8333, 0.5, 0.3579], ["H", 0.0, 0.8333, 0.3579], ["H", 0.0, 0.3333, 0.3579], ["Si", 1.0, 0.504, 0.9988], ["Si", 0.1644, 0.8346, 0.9987], ["Si", 0.9971, 0.0014, 0.0003], ["Si", 0.163, 0.3326, 0.0008], ["Si", 0.3325, 0.6686, 0.0004], ["Si", 0.3337, 0.1681, 0.9976], ["Si", 0.4954, 0.4994, 0.9984], ["Si", 0.6648, 0.8367, 0.999], ["Si", 0.5018, 0.0067, 0.9988], ["Si", 0.6689, 0.34, 0.0006], ["Si", 0.8318, 0.6709, 0.0007], ["Si", 0.8335, 0.1674, 0.9994], ["C", 0.1657, 0.6695, 0.014], ["C", 0.3332, 0.0018, 0.0126], ["C", 0.1671, 0.1671, 0.0139], ["C", 0.3314, 0.5004, 0.0143], ["C", 0.4994, 0.8381, 0.0135], ["C", 0.499, 0.3349, 0.0136], ["C", 0.6621, 0.6679, 0.0131], ["C", 0.8315, 0.0012, 0.0144], ["C", 0.668, 0.1706, 0.0136], ["C", 0.834, 0.5041, 0.0146], ["C", 0.9998, 0.836, 0.0144], ["C", 0.9976, 0.3349, 0.0137], ["Si", 0.1663, 0.6673, 0.0573], ["Si", 0.3334, 0.0003, 0.0569], ["Si", 0.1672, 0.1666, 0.0574], ["Si", 0.3331, 0.4999, 0.0575], ["Si", 0.5, 0.8346, 0.0572], ["Si", 0.4995, 0.3336, 0.0572], ["Si", 0.6654, 0.6667, 0.0571], ["Si", 0.833, 0.0001, 0.0576], ["Si", 0.6669, 0.1672, 0.0574], ["Si", 0.8337, 0.5007, 0.0576], ["Si", 0.0003, 0.8338, 0.0576], ["Si", 0.9993, 0.3335, 0.0574], ["C", 0.1667, 0.5, 0.0719], ["C", 0.3333, 0.8333, 0.0719], ["C", 0.1667, 1.0, 0.0719], ["C", 0.3333, 0.3333, 0.0719], ["C", 0.5, 0.6667, 0.0719], ["C", 0.5, 0.1667, 0.0719], ["C", 0.6667, 0.5, 0.0719], ["C", 0.8333, 0.8333, 0.0719], ["C", 0.6667, 1.0, 0.0719], ["C", 0.8333, 0.3333, 0.0719], ["C", 0.0, 0.6667, 0.0719], ["C", 0.0, 0.1667, 0.0719], ["Si", 0.1667, 0.5, 0.1153], ["Si", 0.3333, 0.8333, 0.1153], ["Si", 0.1667, 1.0, 0.1153], ["Si", 0.3333, 0.3333, 0.1153], ["Si", 0.5, 0.6667, 0.1153], ["Si", 0.5, 0.1667, 0.1153], ["Si", 0.6667, 0.5, 0.1153], ["Si", 0.8333, 0.8333, 0.1153], ["Si", 0.6667, 1.0, 0.1153], ["Si", 0.8333, 0.3333, 0.1153], ["Si", 0.0, 0.6667, 0.1153], ["Si", 0.0, 0.1667, 0.1153], ["C", 0.1667, 0.6667, 0.1297], ["C", 0.3333, 0.0, 0.1297], ["C", 0.1667, 0.1667, 0.1297], ["C", 0.3333, 0.5, 0.1297], ["C", 0.5, 0.8333, 0.1297], ["C", 0.5, 0.3333, 0.1297], ["C", 0.6667, 0.6667, 0.1297], ["C", 0.8333, 0.0, 0.1297], ["C", 0.6667, 0.1667, 0.1297], ["C", 0.8333, 0.5, 0.1297], ["C", 0.0, 0.8333, 0.1297], ["C", 0.0, 0.3333, 0.1297], ["Si", 0.1667, 0.6667, 0.173], ["Si", 0.3333, 0.0, 0.173], ["Si", 0.1667, 0.1667, 0.173], ["Si", 0.3333, 0.5, 0.173], ["Si", 0.5, 0.8333, 0.173], ["Si", 0.5, 0.3333, 0.173], ["Si", 0.6667, 0.6667, 0.173], ["Si", 0.8333, 0.0, 0.173], ["Si", 0.6667, 0.1667, 0.173], ["Si", 0.8333, 0.5, 0.173], ["Si", 0.0, 0.8333, 0.173], ["Si", 0.0, 0.3333, 0.173], ["C", 1.0, 0.5, 0.1872], ["C", 0.1667, 0.8333, 0.1872], ["C", 0.0, 0.0, 0.1872], ["C", 0.1667, 0.3333, 0.1872], ["C", 0.3333, 0.6667, 0.1872], ["C", 0.3333, 0.1667, 0.1872], ["C", 0.5, 0.5, 0.1872], ["C", 0.6667, 0.8333, 0.1872], ["C", 0.5, 1.0, 0.1872], ["C", 0.6667, 0.3333, 0.1872], ["C", 0.8333, 0.6667, 0.1872], ["C", 0.8333, 0.1667, 0.1872], ["Si", 1.0, 0.5, 0.2306], ["Si", 0.1667, 0.8333, 0.2306], ["Si", 0.0, 0.0, 0.2306], ["Si", 0.1667, 0.3333, 0.2306], ["Si", 0.3333, 0.6667, 0.2306], ["Si", 0.3333, 0.1667, 0.2306], ["Si", 0.5, 0.5, 0.2306], ["Si", 0.6667, 0.8333, 0.2306], ["Si", 0.5, 1.0, 0.2306], ["Si", 0.6667, 0.3333, 0.2306], ["Si", 0.8333, 0.6667, 0.2306], ["Si", 0.8333, 0.1667, 0.2306], ["C", 0.1667, 0.6667, 0.245], ["C", 0.3333, 0.0, 0.245], ["C", 0.1667, 0.1667, 0.245], ["C", 0.3333, 0.5, 0.245], ["C", 0.5, 0.8333, 0.245], ["C", 0.5, 0.3333, 0.245], ["C", 0.6667, 0.6667, 0.245], ["C", 0.8333, 0.0, 0.245], ["C", 0.6667, 0.1667, 0.245], ["C", 0.8333, 0.5, 0.245], ["C", 0.0, 0.8333, 0.245], ["C", 0.0, 0.3333, 0.245], ["H", 0.1667, 0.6667, 0.2695], ["H", 0.3333, 0.0, 0.2695], ["H", 0.1667, 0.1667, 0.2695], ["H", 0.3333, 0.5, 0.2695], ["H", 0.5, 0.8333, 0.2695], ["H", 0.5, 0.3333, 0.2695], ["H", 0.6667, 0.6667, 0.2695], ["H", 0.8333, 0.0, 0.2695], ["H", 0.6667, 0.1667, 0.2695], ["H", 0.8333, 0.5, 0.2695], ["H", 0.0, 0.8333, 0.2695], ["H", 0.0, 0.3333, 0.2695], ["O", 0.8309, 0.1549, 0.961], ["O", 0.8954, 0.758, 0.8162], ["O", 0.4739, 0.4821, 0.9607], ["N", 0.601, 0.6002, 0.8412], ["O", 0.8543, 0.4761, 0.7884], ["O", 0.7611, 0.9403, 0.8402], ["O", 0.3305, 0.6647, 0.9633], ["Hf", 0.1088, 0.1992, 0.7589], ["Hf", 0.7301, 0.5457, 0.8154], ["O", 0.6789, 0.3403, 0.6661], ["Hf", 0.9174, 0.9559, 0.8095], ["Mg", 0.8249, 0.9336, 0.6961], ["Hf", 0.4915, 0.1284, 0.8075], ["O", 0.1497, 0.5807, 0.7886], ["O", 0.3141, 0.7475, 0.9023], ["N", 0.4888, 0.9045, 0.8421], ["O", 0.7588, 0.8997, 0.7748], ["N", 0.2686, 0.3015, 0.7241], ["O", 0.7103, 0.1823, 0.7157], ["O", 0.8404, 0.6598, 0.6636], ["O", 0.3421, 0.6021, 0.845], ["Hf", 0.0183, 0.538, 0.7539], ["O", 0.9975, 0.3812, 0.8433], ["Hf", 0.5651, 0.7581, 0.856], ["N", 0.3416, 0.1728, 0.9575], ["O", 0.0101, 0.5497, 0.9005], ["O", 0.9945, 0.4909, 0.6623], ["Mg", 0.9978, 0.2206, 0.9304], ["Hf", 0.4797, 0.8478, 0.6953], ["O", 0.4087, 0.1594, 0.7651], ["Hf", 0.1795, 0.1481, 0.689], ["N", 0.8341, 0.187, 0.898], ["O", 0.6151, 0.5686, 0.7766], ["O", 0.5235, 0.0337, 0.9599], ["O", 0.3727, 0.0949, 0.8461], ["O", 0.1845, 0.3399, 0.666], ["O", 0.1537, 0.3227, 0.963], ["Hf", 0.8582, 0.383, 0.877], ["O", 0.1158, 0.7452, 0.7386], ["Hf", 0.2381, 0.146, 0.8699], ["Hf", 0.8745, 0.3073, 0.8052], ["N", 0.3551, 0.1666, 0.6679], ["O", 0.99, 0.9988, 0.6648], ["O", 0.954, 0.1639, 0.7945], ["O", 0.3397, 0.9187, 0.7897], ["O", 0.7103, 0.2365, 0.8403], ["O", 0.0995, 0.0273, 0.7789], ["O", 0.2928, 0.3622, 0.7815], ["Hf", 0.5212, 0.1685, 0.6953], ["O", 0.5153, 0.5097, 0.6664], ["O", 0.2626, 0.321, 0.8471], ["Hf", 0.3081, 0.7405, 0.8125], ["O", 0.6771, 0.3534, 0.9624], ["O", 0.5111, 0.0094, 0.6636], ["O", 0.8081, 0.7456, 0.7142], ["Hf", 0.6961, 0.0613, 0.8651], ["O", 0.1254, 0.1404, 0.9106], ["Hf", 0.5803, 0.724, 0.7557], ["Hf", 0.0019, 0.7701, 0.8605], ["O", 0.3476, 0.6682, 0.6667], ["O", 0.7106, 0.3851, 0.9068], ["O", 0.2013, 0.4272, 0.9091], ["O", 0.946, 0.1132, 0.7258], ["Mg", 0.1777, 0.4337, 0.8648], ["O", 0.5195, 0.5522, 0.7239], ["O", 0.6346, 0.8759, 0.8948], ["Hf", 0.0822, 0.9337, 0.9321], ["O", 0.8315, 0.675, 0.9634], ["O", 0.1563, 0.8394, 0.9607], ["O", 0.5377, 0.0661, 0.9005], ["N", 0.1237, 0.9798, 0.7175], ["O", 0.5312, 0.3436, 0.8067], ["Hf", 0.9038, 0.35, 0.6955], ["O", 0.2016, 0.9524, 0.8928], ["O", 0.4526, 0.6838, 0.7924], ["O", 0.878, 0.5253, 0.7147], ["Hf", 0.6804, 0.5398, 0.6968], ["O", 0.1081, 0.4652, 0.7167], ["Hf", 0.2454, 0.961, 0.7505], ["Hf", 0.5275, 0.2155, 0.9305], ["O", 0.4054, 0.9724, 0.7187], ["O", 0.9391, 0.7569, 0.9064], ["Hf", 0.859, 0.5464, 0.9355], ["O", 0.1788, 0.7685, 0.846], ["Hf", 0.7707, 0.0912, 0.7508], ["Hf", 0.1865, 0.588, 0.9304], ["O", 0.9917, 0.0016, 0.9627], ["O", 0.3915, 0.6879, 0.7268], ["Hf", 0.3062, 0.4941, 0.7023], ["O", 0.4136, 0.276, 0.901], ["O", 0.6741, 0.1402, 0.7862], ["O", 0.6535, 0.8472, 0.6664], ["O", 0.8563, 0.1875, 0.6649], ["Hf", 0.6663, 0.0001, 0.9341], ["Hf", 0.4618, 0.3693, 0.7558], ["Hf", 0.4096, 0.4793, 0.819], ["O", 0.05, 0.9836, 0.8484], ["Hf", 0.0098, 0.769, 0.7007], ["O", 0.6612, 0.8531, 0.9616], ["Hf", 0.3548, 0.909, 0.8762], ["Hf", 0.3148, 0.332, 0.935], ["N", 0.0012, 0.5112, 0.9595], ["O", 0.6499, 0.9052, 0.7241], ["O", 0.1475, 0.8176, 0.6653], ["O", 0.9254, 0.3162, 0.7569], ["O", 0.8516, 0.552, 0.8524], ["O", 0.5759, 0.3472, 0.7206]]}, "structure_after_r2scan": {"lattice_angstrom": [[9.228, 5.328, 0.0], [-9.228, 5.328, 0.0], [0.0, 0.0, 43.678]], "sites_fractional": [["Si", 0.0014, 0.499, 0.6254], ["Si", 0.1639, 0.8282, 0.6284], ["Si", 0.9952, 0.9959, 0.6272], ["Si", 0.1691, 0.3328, 0.6279], ["Si", 0.3335, 0.6637, 0.6279], ["Si", 0.338, 0.1641, 0.6292], ["Si", 0.5029, 0.4993, 0.6285], ["Si", 0.6636, 0.8333, 0.6288], ["Si", 0.5019, 0.9994, 0.6259], ["Si", 0.6706, 0.3335, 0.6276], ["Si", 0.8346, 0.664, 0.6266], ["Si", 0.8376, 0.1681, 0.6272], ["C", 0.1691, 0.6658, 0.6131], ["C", 0.3328, 0.9967, 0.6137], ["C", 0.1676, 0.164, 0.6146], ["C", 0.3357, 0.4988, 0.6139], ["C", 0.4986, 0.8309, 0.6132], ["C", 0.5025, 0.3327, 0.614], ["C", 0.6675, 0.6674, 0.6141], ["C", 0.8309, 0.9982, 0.6134], ["C", 0.6691, 0.1669, 0.6131], ["C", 0.8337, 0.4984, 0.6121], ["C", 0.9999, 0.8321, 0.6131], ["C", 0.0039, 0.3328, 0.6124], ["Si", 0.1676, 0.6669, 0.5698], ["Si", 0.3327, 0.9992, 0.5702], ["Si", 0.167, 0.1661, 0.5705], ["Si", 0.3336, 0.4998, 0.5702], ["Si", 0.4995, 0.8325, 0.5698], ["Si", 0.5004, 0.3331, 0.5703], ["Si", 0.6667, 0.667, 0.5703], ["Si", 0.8325, 0.9994, 0.57], ["Si", 0.6672, 0.1671, 0.5698], ["Si", 0.8327, 0.4993, 0.5694], ["Si", 0.0, 0.8331, 0.5699], ["Si", 0.001, 0.333, 0.5696], ["C", 0.1667, 0.5, 0.5555], ["C", 0.3333, 0.8333, 0.5555], ["C", 0.1667, 1.0, 0.5555], ["C", 0.3333, 0.3333, 0.5555], ["C", 0.5, 0.6667, 0.5555], ["C", 0.5, 0.1667, 0.5555], ["C", 0.6667, 0.5, 0.5555], ["C", 0.8333, 0.8333, 0.5555], ["C", 0.6667, 1.0, 0.5555], ["C", 0.8333, 0.3333, 0.5555], ["C", 0.0, 0.6667, 0.5555], ["C", 0.0, 0.1667, 0.5555], ["Si", 0.1667, 0.5, 0.5121], ["Si", 0.3333, 0.8333, 0.5121], ["Si", 0.1667, 1.0, 0.5121], ["Si", 0.3333, 0.3333, 0.5121], ["Si", 0.5, 0.6667, 0.5121], ["Si", 0.5, 0.1667, 0.5121], ["Si", 0.6667, 0.5, 0.5121], ["Si", 0.8333, 0.8333, 0.5121], ["Si", 0.6667, 1.0, 0.5121], ["Si", 0.8333, 0.3333, 0.5121], ["Si", 0.0, 0.6667, 0.5121], ["Si", 0.0, 0.1667, 0.5121], ["C", 0.1667, 0.6667, 0.4977], ["C", 0.3333, 0.0, 0.4977], ["C", 0.1667, 0.1667, 0.4977], ["C", 0.3333, 0.5, 0.4977], ["C", 0.5, 0.8333, 0.4977], ["C", 0.5, 0.3333, 0.4977], ["C", 0.6667, 0.6667, 0.4977], ["C", 0.8333, 0.0, 0.4977], ["C", 0.6667, 0.1667, 0.4977], ["C", 0.8333, 0.5, 0.4977], ["C", 0.0, 0.8333, 0.4977], ["C", 0.0, 0.3333, 0.4977], ["Si", 0.1667, 0.6667, 0.4545], ["Si", 0.3333, 0.0, 0.4545], ["Si", 0.1667, 0.1667, 0.4545], ["Si", 0.3333, 0.5, 0.4545], ["Si", 0.5, 0.8333, 0.4545], ["Si", 0.5, 0.3333, 0.4545], ["Si", 0.6667, 0.6667, 0.4545], ["Si", 0.8333, 0.0, 0.4545], ["Si", 0.6667, 0.1667, 0.4545], ["Si", 0.8333, 0.5, 0.4545], ["Si", 0.0, 0.8333, 0.4545], ["Si", 0.0, 0.3333, 0.4545], ["C", 1.0, 0.5, 0.4402], ["C", 0.1667, 0.8333, 0.4402], ["C", 0.0, 0.0, 0.4402], ["C", 0.1667, 0.3333, 0.4402], ["C", 0.3333, 0.6667, 0.4402], ["C", 0.3333, 0.1667, 0.4402], ["C", 0.5, 0.5, 0.4402], ["C", 0.6667, 0.8333, 0.4402], ["C", 0.5, 1.0, 0.4402], ["C", 0.6667, 0.3333, 0.4402], ["C", 0.8333, 0.6667, 0.4402], ["C", 0.8333, 0.1667, 0.4402], ["Si", 1.0, 0.5, 0.3968], ["Si", 0.1667, 0.8333, 0.3968], ["Si", 0.0, 0.0, 0.3968], ["Si", 0.1667, 0.3333, 0.3968], ["Si", 0.3333, 0.6667, 0.3968], ["Si", 0.3333, 0.1667, 0.3968], ["Si", 0.5, 0.5, 0.3968], ["Si", 0.6667, 0.8333, 0.3968], ["Si", 0.5, 1.0, 0.3968], ["Si", 0.6667, 0.3333, 0.3968], ["Si", 0.8333, 0.6667, 0.3968], ["Si", 0.8333, 0.1667, 0.3968], ["C", 0.1667, 0.6667, 0.3824], ["C", 0.3333, 0.0, 0.3824], ["C", 0.1667, 0.1667, 0.3824], ["C", 0.3333, 0.5, 0.3824], ["C", 0.5, 0.8333, 0.3824], ["C", 0.5, 0.3333, 0.3824], ["C", 0.6667, 0.6667, 0.3824], ["C", 0.8333, 0.0, 0.3824], ["C", 0.6667, 0.1667, 0.3824], ["C", 0.8333, 0.5, 0.3824], ["C", 0.0, 0.8333, 0.3824], ["C", 0.0, 0.3333, 0.3824], ["H", 0.1667, 0.6667, 0.3579], ["H", 0.3333, 0.0, 0.3579], ["H", 0.1667, 0.1667, 0.3579], ["H", 0.3333, 0.5, 0.3579], ["H", 0.5, 0.8333, 0.3579], ["H", 0.5, 0.3333, 0.3579], ["H", 0.6667, 0.6667, 0.3579], ["H", 0.8333, 0.0, 0.3579], ["H", 0.6667, 0.1667, 0.3579], ["H", 0.8333, 0.5, 0.3579], ["H", 0.0, 0.8333, 0.3579], ["H", 0.0, 0.3333, 0.3579], ["Si", 0.9997, 0.5025, 0.9993], ["Si", 0.1648, 0.8343, 0.9994], ["Si", 0.9966, 0.0004, 0.0003], ["Si", 0.1626, 0.3315, 0.0008], ["Si", 0.3313, 0.6669, 0.0006], ["Si", 0.3344, 0.167, 0.9983], ["Si", 0.4947, 0.4976, 0.9985], ["Si", 0.6643, 0.8345, 0.9995], ["Si", 0.5011, 0.0044, 0.9996], ["Si", 0.6677, 0.3384, 0.0011], ["Si", 0.8329, 0.6701, 0.0004], ["Si", 0.8315, 0.165, 1.0], ["C", 0.1657, 0.6689, 0.0143], ["C", 0.3331, 0.0004, 0.0133], ["C", 0.1664, 0.1661, 0.0139], ["C", 0.3308, 0.4992, 0.0143], ["C", 0.4988, 0.8359, 0.0138], ["C", 0.499, 0.3343, 0.0141], ["C", 0.6627, 0.6662, 0.0129], ["C", 0.8312, 0.9995, 0.0147], ["C", 0.6671, 0.1695, 0.0141], ["C", 0.8336, 0.5032, 0.0147], ["C", 0.9995, 0.8356, 0.0145], ["C", 0.9972, 0.3331, 0.0139], ["Si", 0.1663, 0.6672, 0.0574], ["Si", 0.3333, 0.9999, 0.0571], ["Si", 0.1669, 0.1664, 0.0573], ["Si", 0.3329, 0.4995, 0.0575], ["Si", 0.4997, 0.834, 0.0573], ["Si", 0.4994, 0.3335, 0.0573], ["Si", 0.6655, 0.6662, 0.057], ["Si", 0.833, 0.9998, 0.0577], ["Si", 0.6668, 0.1671, 0.0575], ["Si", 0.8335, 0.5006, 0.0577], ["Si", 0.0, 0.8337, 0.0576], ["Si", 0.9993, 0.3332, 0.0574], ["C", 0.1667, 0.5, 0.0719], ["C", 0.3333, 0.8333, 0.0719], ["C", 0.1667, 1.0, 0.0719], ["C", 0.3333, 0.3333, 0.0719], ["C", 0.5, 0.6667, 0.0719], ["C", 0.5, 0.1667, 0.0719], ["C", 0.6667, 0.5, 0.0719], ["C", 0.8333, 0.8333, 0.0719], ["C", 0.6667, 1.0, 0.0719], ["C", 0.8333, 0.3333, 0.0719], ["C", 0.0, 0.6667, 0.0719], ["C", 0.0, 0.1667, 0.0719], ["Si", 0.1667, 0.5, 0.1153], ["Si", 0.3333, 0.8333, 0.1153], ["Si", 0.1667, 1.0, 0.1153], ["Si", 0.3333, 0.3333, 0.1153], ["Si", 0.5, 0.6667, 0.1153], ["Si", 0.5, 0.1667, 0.1153], ["Si", 0.6667, 0.5, 0.1153], ["Si", 0.8333, 0.8333, 0.1153], ["Si", 0.6667, 1.0, 0.1153], ["Si", 0.8333, 0.3333, 0.1153], ["Si", 0.0, 0.6667, 0.1153], ["Si", 0.0, 0.1667, 0.1153], ["C", 0.1667, 0.6667, 0.1297], ["C", 0.3333, 0.0, 0.1297], ["C", 0.1667, 0.1667, 0.1297], ["C", 0.3333, 0.5, 0.1297], ["C", 0.5, 0.8333, 0.1297], ["C", 0.5, 0.3333, 0.1297], ["C", 0.6667, 0.6667, 0.1297], ["C", 0.8333, 0.0, 0.1297], ["C", 0.6667, 0.1667, 0.1297], ["C", 0.8333, 0.5, 0.1297], ["C", 0.0, 0.8333, 0.1297], ["C", 0.0, 0.3333, 0.1297], ["Si", 0.1667, 0.6667, 0.173], ["Si", 0.3333, 0.0, 0.173], ["Si", 0.1667, 0.1667, 0.173], ["Si", 0.3333, 0.5, 0.173], ["Si", 0.5, 0.8333, 0.173], ["Si", 0.5, 0.3333, 0.173], ["Si", 0.6667, 0.6667, 0.173], ["Si", 0.8333, 0.0, 0.173], ["Si", 0.6667, 0.1667, 0.173], ["Si", 0.8333, 0.5, 0.173], ["Si", 0.0, 0.8333, 0.173], ["Si", 0.0, 0.3333, 0.173], ["C", 1.0, 0.5, 0.1872], ["C", 0.1667, 0.8333, 0.1872], ["C", 0.0, 0.0, 0.1872], ["C", 0.1667, 0.3333, 0.1872], ["C", 0.3333, 0.6667, 0.1872], ["C", 0.3333, 0.1667, 0.1872], ["C", 0.5, 0.5, 0.1872], ["C", 0.6667, 0.8333, 0.1872], ["C", 0.5, 1.0, 0.1872], ["C", 0.6667, 0.3333, 0.1872], ["C", 0.8333, 0.6667, 0.1872], ["C", 0.8333, 0.1667, 0.1872], ["Si", 1.0, 0.5, 0.2306], ["Si", 0.1667, 0.8333, 0.2306], ["Si", 0.0, 0.0, 0.2306], ["Si", 0.1667, 0.3333, 0.2306], ["Si", 0.3333, 0.6667, 0.2306], ["Si", 0.3333, 0.1667, 0.2306], ["Si", 0.5, 0.5, 0.2306], ["Si", 0.6667, 0.8333, 0.2306], ["Si", 0.5, 1.0, 0.2306], ["Si", 0.6667, 0.3333, 0.2306], ["Si", 0.8333, 0.6667, 0.2306], ["Si", 0.8333, 0.1667, 0.2306], ["C", 0.1667, 0.6667, 0.245], ["C", 0.3333, 0.0, 0.245], ["C", 0.1667, 0.1667, 0.245], ["C", 0.3333, 0.5, 0.245], ["C", 0.5, 0.8333, 0.245], ["C", 0.5, 0.3333, 0.245], ["C", 0.6667, 0.6667, 0.245], ["C", 0.8333, 0.0, 0.245], ["C", 0.6667, 0.1667, 0.245], ["C", 0.8333, 0.5, 0.245], ["C", 0.0, 0.8333, 0.245], ["C", 0.0, 0.3333, 0.245], ["H", 0.1667, 0.6667, 0.2695], ["H", 0.3333, 0.0, 0.2695], ["H", 0.1667, 0.1667, 0.2695], ["H", 0.3333, 0.5, 0.2695], ["H", 0.5, 0.8333, 0.2695], ["H", 0.5, 0.3333, 0.2695], ["H", 0.6667, 0.6667, 0.2695], ["H", 0.8333, 0.0, 0.2695], ["H", 0.6667, 0.1667, 0.2695], ["H", 0.8333, 0.5, 0.2695], ["H", 0.0, 0.8333, 0.2695], ["H", 0.0, 0.3333, 0.2695], ["O", 0.8249, 0.1479, 0.962], ["O", 0.8941, 0.7397, 0.8158], ["O", 0.4714, 0.4784, 0.9609], ["N", 0.5996, 0.5821, 0.8421], ["O", 0.8504, 0.4536, 0.788], ["O", 0.7559, 0.9121, 0.842], ["O", 0.3261, 0.6598, 0.9636], ["Hf", 0.0957, 0.2003, 0.7611], ["Hf", 0.7282, 0.5287, 0.8157], ["O", 0.6779, 0.334, 0.6664], ["Hf", 0.9127, 0.9389, 0.8096], ["Mg", 0.8178, 0.9172, 0.6966], ["Hf", 0.4882, 0.1123, 0.8076], ["O", 0.1457, 0.5677, 0.7889], ["O", 0.3052, 0.7302, 0.9032], ["N", 0.4864, 0.8839, 0.8434], ["O", 0.7526, 0.8874, 0.7757], ["N", 0.2572, 0.2895, 0.7253], ["O", 0.7107, 0.179, 0.7165], ["O", 0.8348, 0.6538, 0.6641], ["O", 0.3405, 0.5832, 0.8449], ["Hf", 0.0137, 0.5219, 0.7545], ["O", 0.9972, 0.3691, 0.8452], ["Hf", 0.5583, 0.7351, 0.8585], ["N", 0.3454, 0.1717, 0.9587], ["O", 0.0032, 0.5272, 0.9019], ["O", 0.9961, 0.4945, 0.6622], ["Mg", 0.9901, 0.1843, 0.9333], ["Hf", 0.4719, 0.8369, 0.6954], ["O", 0.4009, 0.1451, 0.766], ["Hf", 0.1696, 0.1349, 0.6901], ["N", 0.8285, 0.1638, 0.8996], ["O", 0.6055, 0.5501, 0.7772], ["O", 0.5213, 0.0284, 0.9609], ["O", 0.3707, 0.0769, 0.8467], ["O", 0.1807, 0.334, 0.6662], ["O", 0.1536, 0.321, 0.9627], ["Hf", 0.8526, 0.3625, 0.8785], ["O", 0.1034, 0.7315, 0.7412], ["Hf", 0.2343, 0.127, 0.8703], ["Hf", 0.8766, 0.2906, 0.8073], ["N", 0.3491, 0.1603, 0.6686], ["O", 0.9835, 0.9936, 0.6651], ["O", 0.9601, 0.15, 0.8023], ["O", 0.3359, 0.9043, 0.7903], ["O", 0.7107, 0.215, 0.8417], ["O", 0.0916, 0.0177, 0.7776], ["O", 0.2879, 0.3469, 0.7827], ["Hf", 0.5113, 0.1553, 0.6951], ["O", 0.5104, 0.5024, 0.6665], ["O", 0.263, 0.3028, 0.8478], ["Hf", 0.3071, 0.7265, 0.8129], ["O", 0.6744, 0.3503, 0.9629], ["O", 0.5097, 0.0032, 0.6639], ["O", 0.8024, 0.7325, 0.7151], ["Hf", 0.6956, 0.0392, 0.8653], ["O", 0.1209, 0.1223, 0.9109], ["Hf", 0.5762, 0.7104, 0.7561], ["Hf", 0.998, 0.7514, 0.8599], ["O", 0.3419, 0.6611, 0.6665], ["O", 0.706, 0.3682, 0.9072], ["O", 0.2145, 0.4205, 0.9084], ["O", 0.9381, 0.0926, 0.7271], ["Mg", 0.1774, 0.4151, 0.8649], ["O", 0.5115, 0.5382, 0.7243], ["O", 0.6286, 0.8575, 0.8966], ["Hf", 0.0681, 0.913, 0.9321], ["O", 0.8412, 0.6767, 0.9629], ["O", 0.1568, 0.8408, 0.9615], ["O", 0.5317, 0.0482, 0.9017], ["N", 0.1225, 0.9622, 0.7161], ["O", 0.5303, 0.3268, 0.8081], ["Hf", 0.8952, 0.3469, 0.6932], ["O", 0.1951, 0.9334, 0.894], ["O", 0.448, 0.669, 0.792], ["O", 0.8692, 0.5125, 0.7153], ["Hf", 0.6728, 0.5287, 0.6969], ["O", 0.0953, 0.4502, 0.7166], ["Hf", 0.2294, 0.9492, 0.7525], ["Hf", 0.524, 0.2036, 0.9313], ["O", 0.4031, 0.9638, 0.719], ["O", 0.9308, 0.736, 0.9056], ["Hf", 0.8544, 0.5334, 0.9359], ["O", 0.1765, 0.7516, 0.8464], ["Hf", 0.7606, 0.0782, 0.7496], ["Hf", 0.1826, 0.5679, 0.931], ["O", 0.9901, 0.0005, 0.9623], ["O", 0.384, 0.6751, 0.7267], ["Hf", 0.2992, 0.4824, 0.7023], ["O", 0.4092, 0.26, 0.9015], ["O", 0.6739, 0.1269, 0.7867], ["O", 0.6502, 0.8401, 0.6665], ["O", 0.8518, 0.1836, 0.6643], ["Hf", 0.6617, 0.9914, 0.9345], ["Hf", 0.452, 0.3532, 0.7557], ["Hf", 0.4091, 0.4616, 0.8196], ["O", 0.0474, 0.965, 0.8484], ["Hf", 0.0051, 0.7529, 0.7008], ["O", 0.6608, 0.8476, 0.9622], ["Hf", 0.3513, 0.8933, 0.8772], ["Hf", 0.3164, 0.3255, 0.9351], ["N", 0.0004, 0.508, 0.9603], ["O", 0.6418, 0.8916, 0.7243], ["O", 0.1452, 0.8093, 0.6654], ["O", 0.9437, 0.2937, 0.7612], ["O", 0.8479, 0.5318, 0.8524], ["O", 0.5666, 0.3337, 0.7206]]}, "definitions": "The barrier for holes is the channel's valence edge less the insulator's, and that for electrons is the insulator's conduction edge less the channel's. By our own rule, the glass's valence edge passes over one filled level for every 20 anions, which in oxides usually puts it 0.2 to 0.7 eV under the highest, and with nitrogen can put it further. Its conduction edge passes over up to as many empty levels that are spread over fewer than ten atoms.", "run_times": ["r²SCAN and HSE06 on the channel's crystal (8 atoms): 8 s on 16 vCPUs (Intel Xeon).", "melt, quench and vibrations of the glass with PET-MAD, 6 runs (104 atoms): 2,683 to 4,597 s each on 4 vCPUs (AMD EPYC).", "r²SCAN relaxation of the glass in the DFT code, 6 runs (104 atoms): 285 to 1,896 s each on 16 vCPUs (Intel Xeon).", "levels of the glass in the DFT code, once with HSE06 and twice with dielectric-dependent PBE0, 6 runs (104 atoms): 720 to 945 s each on 16 vCPUs (Intel Xeon).", "melt and quench of the insulator on the channel with PET-MAD, 10 runs (275 atoms): 876 to 2,430 s each on 16 vCPUs (AMD EPYC, Intel Xeon).", "r²SCAN relaxation of the stack in the DFT code, 10 runs (371 atoms): 260 to 556 s each on 16 vCPUs (Intel Xeon)."]}